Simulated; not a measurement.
{"formula": "Na2CrNpO6", "space_group": "P2_1/c", "property": "magnetic ground state among collinear orders", "method": {"name": "r²SCAN", "program": "dft", "known_error": "On compounds of Ce, Yb and the actinides in our tests, it told rightly whether a magnet has a net moment or is an antiferromagnet in 29 of 41, and gave moments to 30 of 43 that have no magnetic order."}, "notes": ["The moments are spins alone, and a site's is that within a sphere whose radius is about 0.4 of its atom's shortest bond.", "A label such as O1 counts that element's sites, in the structure's order.", "The values with spin–orbit coupling rest on a further run, with no atom moved and the spins started along c. All the others leave it out. A small change in an actinide's spin doesn't show that the coupling matters little.", "The polarisation is averaged over about 0.1 eV.", "A partly filled 5f shell has several states in r²SCAN, and a calculation can end in one that is up to 0.1 eV per atom above the lowest, with another gap and another ranking of the magnetic orders.", "The moments on neptunium are the spins alone, without the orbital moment, which opposes the spin and is usually as large or larger. The real moments on neptunium, and their order, may be quite different, or they may vanish.", "Without a U, r²SCAN can turn an insulating oxide or halide with moments into a metal.", "r²SCAN can give a metal moments that are too large, or that the real one lacks, and can choose the wrong order."], "caution": "Some of these results are doubtful; see the notes after them.", "values": {"magnetic_order": "ferromagnetic", "kind_of_order_is_decided_in_this_method": true, "net_moment_μB_per_formula_unit": 3.0, "magnetisation_T": 0.3, "site_moments_μB": {"Cr": 1.62, "Np": 1.08, "O1": -0.05, "O2": -0.06, "O3": -0.07}, "spin_polarisation_at_fermi_level_percent": 100, "whole_band_gap_of_the_insulating_spin_eV": 2.2, "with_spin_orbit": {"sizes_of_spin_moments_μB": {"Cr": 1.63, "Np": 1.0}, "net_spin_moment_μB_per_formula_unit": 2.94}, "without_it_on_the_same_k_points": {"sizes_of_spin_moments_μB": {"Cr": 1.62, "Np": 1.08}, "net_spin_moment_μB_per_formula_unit": 3.0}, "list_of_orders": [{"order": "parallel spins", "energy_meV_per_magnetic_atom": 0}, {"order": "spins opposed in 1/3 of the Cr–Np pairs at 3.88 Å, all of the Cr–Cr pairs at 5.43 Å and none at 5.54 Å", "energy_meV_per_magnetic_atom": 9.7}, {"order": "spins opposed in 1/6 of the Cr–Np pairs at 3.88 Å, none of the Cr–Cr pairs at 5.43 Å and none at 5.54 Å", "energy_meV_per_magnetic_atom": 10.3}, {"order": "Cr opposed to Np (spins opposed in all of the Cr–Np pairs at 3.88 Å, none of the Cr–Cr pairs at 5.43 Å and none at 5.54 Å)", "energy_meV_per_magnetic_atom": 12.9}]}, "structure": {"cell": {"a": 5.426, "b": 5.545, "c": 9.461, "beta": 125.04}, "sites": [["Na", "4e", 0.2445, 0.0339, 0.7515], ["Cr", "2a", 0, 0, 0], ["Np", "2d", 0.5, 0, 0.5], ["O", "4e", 0.1662, 0.213, 0.4595], ["O", "4e", 0.2403, 0.6974, 0.463], ["O", "4e", 0.3117, 0.0177, 0.2366]], "relaxed_in": "r²SCAN", "starting_structure": "a calculated one from the Alexandria database"}, "ground_state": {"method": "r²SCAN", "program": "dft", "energy_above_hull_meV_per_atom": 87}, "notes_on_the_results": {"notes": ["By their coarse meshes of k-points, the list's energies can be several meV off.", "The pairs that O bridges at over 140° are Cr–O–Np at 3.88 Å (154 to 155°).", "This is the lowest state found from 24 collinear starts. The list's distances and energies, per Cr or Np atom, are from rougher runs with fewer k-points, on the structure relaxed from parallel spins. With the two compared states relaxed and with the full k-points, the best other state of short period (spins opposed in 1/3 of the Cr–Np pairs at 3.88 Å, all of Cr–Cr at 5.43 Å and all at 5.54 Å) lies 9.6 meV per Cr or Np atom higher. An order that turns over less often, as with two layers up and two down, or unevenly, as with one spin in four, lies closer to parallel spins, at +8.8 meV per Cr or Np atom with the full k-points, but isn't counted as the best other state. The gap depends on the magnetic order: on the k-points of the final runs in r²SCAN, an order with opposed spins at +9.6 meV per Cr or Np atom has a gap of about 0.5 eV, where the given order has none. The list leaves out further states, from +10.4 up.", "It is a half-metal, with its gap in the minority spin. r²SCAN puts the filled 5f levels of neptunium too high and the empty ones too low, which can close a gap, and then makes its magnetic order and spin polarisation unreliable."]}}